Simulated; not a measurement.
{"formula": "Rb3PbF6", "space_group": "P2_1/c", "property": "Bader charges", "method": {"name": "r²SCAN, with Bader's analysis of the density", "program": "our DFT code", "known_error": "In our tests on over 100 crystals, our DFT code's and VASP's mean charges of an element differed by 0.01 e in the median, and by about 0.3 e at most, in perchlorates, where our DFT code's match a calculation with all the electrons."}, "notes": ["A Bader charge is not an oxidation state: in a salt it's usually smaller, and in an alloy it also counts how the atoms share the space.", "Our own script averages the atoms' charges, and gives any maximum of the density on a bond between two like atoms of a non-metal or metalloid to those atoms.", "The values leave out spin–orbit coupling.", "The remaining notes are on the crystal's structure and ground state.", "r²SCAN can choose the wrong magnetic order, or give one to a crystal that really has none."], "caution": "The crystal's structure or ground state is in some doubt; see the notes after the results.", "structure": {"cell": {"a": 6.602, "b": 6.91, "c": 11.381, "beta": 124.59}, "sites": [["Rb", "2a", 0, 0, 0], ["Rb", "4e", 0.2262, 0.0554, 0.7458], ["Pb", "2d", 0.5, 0, 0.5], ["F", "4e", 0.177, 0.1793, 0.4504], ["F", "4e", 0.2554, 0.7362, 0.4276], ["F", "4e", 0.3924, 0.058, 0.2772]], "relaxed_in": "r²SCAN", "starting_structure": "a calculated one from the Alexandria database"}, "values": {"mean_charges_e": {"Rb": 0.91, "Pb": 1.96, "F": -0.78}, "mean_basin_volumes_Å3": {"Rb": 26.9, "Pb": 17.3, "F": 18.6}}, "ground_state": {"method": "r²SCAN", "program": "our DFT code", "energy_above_hull_meV_per_atom": 46, "magnetic_order": "antiferromagnetic", "kind_of_order_is_decided_in_this_method": false}, "notes_on_the_results": {"notes": ["The remaining notes are on the crystal's structure and ground state.", "The magnetic order is undecided, since the lowest states are too close to rank with confidence.", "The gap depends on the order: in r²SCAN and on the same k-points, another state, with a net moment of 1.0 μB per formula unit, has a gap that is 0.24 eV narrower.", "The ground state's band edges weren't searched for again with spin–orbit coupling, so its gap with that may be too wide.", "Where a spin is spread over several atoms, as here, the gap in r²SCAN was typically about half of HSE06's in our tests.", "By the formula's charges, its Pb has a partly filled s shell, so in the real crystal those ions may split into two valences, and have no moments. In our tests the lowest forms of BaBiO₃, SrBiO₃ and BiO₂ had two Bi sites and no moments."]}, "run_times": {"this_property": ["Our DFT code, r²SCAN single point with Bader charges (40 atoms, 48 k-points, spin-polarised): 69 s on 16 vCPUs (Intel Xeon)."]}}